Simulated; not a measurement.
{"formula": "PbNiSi2O6", "space_group": "C2/c", "property": "band gap", "method": {"name": "HSE06, without phonons or spin–orbit coupling, but for the values that name the coupling", "program": "dft", "known_error": "In our tests on 44 magnetic insulators of 3d metals, HSE06 missed the measured gap, mostly an edge of absorption, by 0.7 eV on average, and was usually too wide."}, "notes": ["Whether the gap is direct is judged in the zone of the magnetic cell, which is twice as large as the crystal's primitive cell and folds its bands.", "Excitations within a partly filled d shell can absorb light far below this gap.", "That is with the moments along c, and is only an estimate, since a magnet's band edges may be other states in the two methods.", "The remaining notes are on the crystal's structure and ground state.", "r²SCAN+U can choose the wrong magnetic order, or give one to a crystal that really has none."], "values": {"band_gap_eV": 4.88, "gap_type": "indirect", "least_direct_gap_eV": 4.94, "band_gap_with_spin_orbit_eV": 4.8, "sizes_of_the_largest_moments_within_atomic_spheres_μB": {"Ni": 1.75}}, "structure": {"cell": {"a": 9.903, "b": 9.231, "c": 5.317, "beta": 105.11}, "sites": [["Pb", "4e", 0, 0.2102, 0.25], ["Ni", "4e", 0, 0.5944, 0.25], ["Si", "8f", 0.2171, 0.0895, 0.7879], ["O", "8f", 0.1129, 0.4213, 0.1355], ["O", "8f", 0.147, 0.2452, 0.712], ["O", "8f", 0.161, 0.0148, 0.0244]], "relaxed_in": "r²SCAN+U (U = 2.4 eV on Ni)", "starting_structure": "a calculated one from the Open Quantum Materials Database"}, "ground_state": {"method": "r²SCAN+U", "program": "dft", "energy_above_hull_meV_per_atom": 20, "band_gap_eV": 3.85, "band_gap_with_spin_orbit_eV": 3.77, "magnetic_order": "antiferromagnetic"}, "notes_on_the_results": {"notes": ["The gap with spin–orbit coupling is HSE06's, less the 0.08 eV that the coupling takes from the gap in r²SCAN+U on this structure."]}, "run_times": {"this_property": ["HSE06 single point with band energies (40 atoms, 12 k-points, bands at 7 k-points, spin-polarised): 93 s on 16 vCPUs (Intel Xeon)."]}}